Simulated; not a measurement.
{"formula": "MgZrIn", "space_group": "Amm2", "property": "electric field gradients and quadrupole couplings", "method": {"name": "r²SCAN", "program": "dft", "known_error": "In our tests on 74 crystals, 83 quadrupole couplings of various elements lay typically 10% from the measured ones, and within 25% four times in five, though small ones can be far off."}, "notes": ["The gradients are for atoms at rest. Vzz is the tensor's principal value of largest size. A coupling is the size of eQVzz/h, for the isotope's tabulated quadrupole moment Q (Stone, IAEA, INDC(NDS)-0833, 2021). A site's number counts its element's sites in the structure's order.", "Spin–orbit coupling is left out, which can move the gradients at and beside In. In our tests it moved some heavy elements' by next to nothing, and Bi's in Bi₂Se₃ by over half."], "caution": "Some of these results are doubtful; see the notes after them.", "values": {"sites": {"Mg1": {"Vzz_1e21_V_per_m2": 1.62, "asymmetry": 0.71, "isotope": "25Mg", "quadrupole_coupling_size_MHz": 7.8, "highest_NQR_line_MHz": 2.17}, "Mg2": {"Vzz_1e21_V_per_m2": -1.35, "asymmetry": 0.69, "isotope": "25Mg", "quadrupole_coupling_size_MHz": 6.48, "highest_NQR_line_MHz": 1.8}, "Zr1": {"Vzz_1e21_V_per_m2": 4.13, "asymmetry": 0.8, "isotope": "91Zr", "quadrupole_coupling_size_MHz": 17.6, "highest_NQR_line_MHz": 4.8}, "Zr2": {"Vzz_1e21_V_per_m2": 5.95, "asymmetry": 0.04, "isotope": "91Zr", "quadrupole_coupling_size_MHz": 25.3, "highest_NQR_line_MHz": 7.59}, "In1": {"Vzz_1e21_V_per_m2": 11.6, "asymmetry": 0.74, "Vzz_axis": "along c", "isotope": "115In", "quadrupole_coupling_size_MHz": 217, "highest_NQR_line_MHz": 34.5}, "In2": {"Vzz_1e21_V_per_m2": 14.0, "asymmetry": 0.86, "Vzz_axis": "along a", "isotope": "115In", "quadrupole_coupling_size_MHz": 261, "highest_NQR_line_MHz": 40.7}}}, "structure": {"cell": {"a": 4.542, "b": 4.192, "c": 13.746}, "sites": [["Mg", "2a", 0, 0, 0], ["Mg", "2a", 0, 0, 0.3287], ["Zr", "2b", 0.5, 0, 0.1594], ["Zr", "2b", 0.5, 0, 0.8364], ["In", "2a", 0, 0, 0.6757], ["In", "2b", 0.5, 0, 0.494]], "relaxed_in": "r²SCAN", "starting_structure": "a calculated one from the Open Quantum Materials Database"}, "ground_state": {"method": "r²SCAN", "program": "dft", "energy_above_hull_meV_per_atom": 21, "magnetic_order": "none"}, "notes_on_the_results": {"notes": ["By Löwdin's projections, In1's p orbital along the axis of Vzz holds 0.89 electrons, and the two across it 0.96 each on average; In2's p orbital along the axis of Vzz holds 0.88 electrons, and the two across it 0.98 each on average. These counts move charge from anions to cations, so they compare only between sites with like neighbours, and to about 0.03 electron. In our tests an imbalance of under 0.2 electron followed the gradient poorly.", "At Mg1, Mg2, Zr1 and Zr2, a coarser mesh of k-points may change the gradient by up to a quarter, or by 0.04 × 10²¹ V/m² where it is small.", "Where the asymmetry is near 1, Vzz's sign and axis say little."]}, "run_times": {"this_property": ["r²SCAN single point with electric field gradients, 2 runs (6 atoms): 17 s (1,536 k-points) and 27 s (2,880 k-points) on 16 vCPUs (AMD EPYC).", "r²SCAN single point (6 atoms, 672 k-points): 32 s on 4 vCPUs (AMD EPYC).", "Together these used 14 vCPU-minutes."]}}